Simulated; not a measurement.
{"formula": "CoNi2B", "space_group": "Cmcm", "property": "magnetic ground state among collinear orders", "method": {"name": "r²SCAN", "program": "dft", "known_error": "On metals of V to Ni other than oxides and halides in our tests, it told rightly whether a magnet has a net moment or is an antiferromagnet in 82 of 96, made strong magnets' net moments 14% too large on average, and gave moments to 13 of 22 that have no magnetic order. Its competing phases and elements may have used any of our builds. Put on one zero, their energies agreed within 0.13 meV per atom in nine of ten, but about one magnetic run in fifty ended in another state."}, "notes": ["The moments are spins alone, and a site's is that within a sphere whose radius is about 0.4 of its atom's shortest bond.", "Moments that are too large can reverse the polarisation's sign, as they do in iron.", "r²SCAN puts the magnetic metals Cr, Fe and Co too low in energy beside many of their compounds, so one that has been made can seem unstable, most of all where that element is among its competing phases.", "In our tests r²SCAN made most magnetic metals' net moments too large, a few by over half. A weak moment can be several times too large, and even a large one may not be real."], "caution": "Some of these results are doubtful; see the notes after them.", "values": {"magnetic_order": "ferromagnetic", "kind_of_order_is_decided_in_this_method": true, "net_moment_μB_per_formula_unit": 2.05, "magnetisation_T": 0.64, "site_moments_μB": {"Co": 1.66, "Ni": 0.26, "B": -0.03}, "spin_polarisation_at_fermi_level_percent": -44, "list_of_orders": [{"order": "parallel spins", "energy_meV_per_magnetic_atom": 0}, {"order": "spins opposed in none of the Co–Co pairs at 2.79 Å, none at 3.48 Å and all at 4.29 Å", "energy_meV_per_magnetic_atom": 12.6}, {"order": "spins opposed in none of the Co–Co pairs at 2.79 Å, half at 3.48 Å and none at 4.29 Å", "energy_meV_per_magnetic_atom": 39}, {"order": "spins opposed in half of the Co–Co pairs at 2.79 Å, none at 3.48 Å and 1/4 at 4.29 Å", "energy_meV_per_magnetic_atom": 46}, {"order": "spins opposed in all of the Co–Co pairs at 2.79 Å, half at 3.48 Å and half at 4.29 Å", "energy_meV_per_magnetic_atom": 110}]}, "structure": {"cell": {"a": 2.788, "b": 8.111, "c": 6.545}, "sites": [["Co", "4c", 0, 0.0726, 0.25], ["Ni", "8f", 0, 0.3608, 0.0638], ["B", "4c", 0, 0.7616, 0.25]], "relaxed_in": "r²SCAN", "starting_structure": "a calculated one from the Alexandria database"}, "ground_state": {"method": "r²SCAN", "program": "dft", "energy_above_hull_meV_per_atom": 71}, "notes_on_the_results": {"notes": ["By their coarse meshes of k-points, the list's energies can be several meV off.", "The polarisation is averaged over about 0.1 eV, and is negative since it favours the minority spin.", "This is the lowest state found from 13 collinear starts. The list's distances and energies, per Co, are from rougher runs with fewer k-points, on the structure relaxed from parallel spins. With the two compared states relaxed and with the full k-points, the best other state lies 4.6 meV per Co higher. The list leaves out further states, from +61 up.", "The best other state, which lay at +12.6 meV per Co in the rougher runs, has relaxed into a structure that differs from the ground state's by a strain of up to 2.0% and shifts of up to 0.02 Å. A start with parallel spins that is relaxed from there reaches no clearly lower form."]}}